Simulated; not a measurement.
{"formula": "C6H5O2N", "space_group": "P-1", "property": "electric field gradients and quadrupole couplings", "method": {"name": "r²SCAN+rVV10", "program": "dft", "known_error": "In our tests on 74 crystals, 83 quadrupole couplings of various elements lay typically 10% from the measured ones, and within 25% four times in five, though small ones can be far off."}, "notes": ["The gradients are for atoms at rest. Vzz is the tensor's principal value of largest size. A coupling is the size of eQVzz/h, for the isotope's tabulated quadrupole moment Q (Stone, IAEA, INDC(NDS)-0833, 2021). A site's number counts its element's sites in the structure's order.", "Our tests had no ²H, and no ¹⁴N in a molecule. Where water or a CH₃, NH₃ or NH₄ group turns, a measured coupling is an average, and can be far smaller.", "The remaining notes are on the crystal's structure and ground state.", "In a crystal of molecules, the gap in r²SCAN+rVV10 was typically 35 to 45% narrower than by G₀W₀ in our tests."], "caution": "The crystal's structure or ground state is in some doubt; see the notes after the results.", "structure": {"cell": {"a": 6.25, "b": 6.965, "c": 7.431, "alpha": 103.75, "beta": 114.36, "gamma": 107.87}, "sites": [["C", "2i", 0.0341, 0.3047, 0.1374], ["C", "2i", 0.0557, 0.2946, 0.3275], ["C", "2i", 0.2477, 0.2431, 0.4531], ["C", "2i", 0.2825, 0.2335, 0.6622], ["C", "2i", 0.3725, 0.2118, 0.1883], ["C", "2i", 0.4091, 0.2007, 0.3819], ["H", "2i", 0.0736, 0.6732, 0.622], ["H", "2i", 0.1151, 0.659, 0.9669], ["H", "2i", 0.1592, 0.2765, 0.865], ["H", "2i", 0.4402, 0.8405, 0.5251], ["H", "2i", 0.4882, 0.1766, 0.1216], ["O", "2i", 0.127, 0.2884, 0.715], ["O", "2i", 0.442, 0.1786, 0.769], ["N", "2i", 0.1905, 0.2646, 0.0701]], "relaxed_in": "r²SCAN+rVV10", "starting_structure": "a measured one from the Crystallography Open Database"}, "values": {"sites": {"C1": {"Vzz_1e21_V_per_m2": 3.16, "asymmetry": 0.8}, "C2": {"Vzz_1e21_V_per_m2": 3.26, "asymmetry": 0.07}, "C3": {"Vzz_1e21_V_per_m2": 3.21, "asymmetry": 0.39}, "C4": {"Vzz_1e21_V_per_m2": 3.52, "asymmetry": 0.65}, "C5": {"Vzz_1e21_V_per_m2": 3.15, "asymmetry": 0.78}, "C6": {"Vzz_1e21_V_per_m2": 3.4, "asymmetry": 0.1}, "H1": {"Vzz_1e21_V_per_m2": 2.91, "asymmetry": 0.04, "isotope": "2H", "quadrupole_coupling_size_MHz": 0.201, "highest_NQR_line_MHz": 0.153}, "H2": {"Vzz_1e21_V_per_m2": 2.73, "asymmetry": 0.08, "isotope": "2H", "quadrupole_coupling_size_MHz": 0.189, "highest_NQR_line_MHz": 0.145}, "H3": {"Vzz_1e21_V_per_m2": 0.97, "asymmetry": 0.33, "isotope": "2H", "quadrupole_coupling_size_MHz": 0.067, "highest_NQR_line_MHz": 0.056}, "H4": {"Vzz_1e21_V_per_m2": 2.85, "asymmetry": 0.04, "isotope": "2H", "quadrupole_coupling_size_MHz": 0.197, "highest_NQR_line_MHz": 0.15}, "H5": {"Vzz_1e21_V_per_m2": 2.78, "asymmetry": 0.06, "isotope": "2H", "quadrupole_coupling_size_MHz": 0.192, "highest_NQR_line_MHz": 0.147}, "O1": {"Vzz_1e21_V_per_m2": 11.4, "asymmetry": 0.12, "isotope": "17O", "quadrupole_coupling_size_MHz": 7.07, "highest_NQR_line_MHz": 2.12}, "O2": {"Vzz_1e21_V_per_m2": -14.9, "asymmetry": 0.07, "isotope": "17O", "quadrupole_coupling_size_MHz": 9.2, "highest_NQR_line_MHz": 2.76}, "N": {"Vzz_1e21_V_per_m2": -7.72, "asymmetry": 0.26, "Vzz_axis": "towards a neighbouring H", "isotope": "14N", "quadrupole_coupling_size_MHz": 3.82, "highest_NQR_line_MHz": 3.11}}}, "ground_state": {"method": "r²SCAN+rVV10", "program": "dft", "energy_above_hull_meV_per_atom": 211, "magnetic_order": "none"}, "notes_on_the_results": {"notes": ["By Löwdin's projections, N's p orbital along the axis of Vzz holds 1.52 electrons, and the two across it 1.18 each on average. These counts move charge from anions to cations, so they compare only between sites with like neighbours, and to about 0.03 electron. In our tests such counts followed large changes of a gradient, but not always those of about 10%.", "The remaining notes are on the crystal's structure and ground state.", "Its volume ends 8% smaller than in the measured structure from which it began. The calculation leaves out thermal and zero-point expansion.", "Learned potentials relaxed some other structures of this formula and put them higher, and DFT didn't calculate them, so one may still be lower."]}, "run_times": {"this_property": ["r²SCAN+rVV10 single point with electric field gradients (28 atoms, 150 k-points): 11 s on 16 vCPUs (AMD EPYC).", "r²SCAN+rVV10 single point (28 atoms, 150 k-points): 18 s on 16 vCPUs (AMD EPYC).", "Together these used 7.7 vCPU-minutes."]}}